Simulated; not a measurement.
{"material": "amorphous Hf₀.₇Al₀.₃O₁.₃₅N₀.₃₄ on InP", "family": "amorphous insulators on silicon, germanium and other cubic channels", "design": {"channel": "InP", "host": "Hf", "guest": "Al", "share": 0.3, "nitrogen": 0.2}, "what": "one periodic stack of amorphous Hf₀.₇Al₀.₃O₁.₃₅N₀.₃₄ and InP(001), with two interfaces", "formula": "Al17Hf39In48N21O84P40", "method": "A stack is periodic, with two abrupt interfaces on InP(001), and has no native oxide, interlayer, hydrogen or fixed charge. Both of the channel's faces end in In. The insulator has just enough extra anions to take the electrons of the faces' cut bonds. The insulator was melted and quenched between the faces by the learned potential PET-MAD, with every mass set to 25 u, under restraints that keep the channel whole, its back bonds free of anions, the anions apart and the film unpolarised. Then r²SCAN relaxed it for up to about eight steps at one k-point, with the channel's inner planes held, and lined up the two sides by the potentials at their atoms. The insulator's edges are medians over 6 cells of the glass alone, which PET-MAD quenched and r²SCAN relaxed. They are from PBE0 with 1/ε∞ of exact exchange, in one snapshot of PET-MAD's zero-point and 300 K vibrations. The channel's edges are HSE06's at r²SCAN's lattice, with the valence edge raised as spin–orbit coupling raises r²SCAN's. The code is our DFT code, but for the channel's lattice and spin–orbit shift and the glass's ε∞, which are VASP's.", "check_against_measurements": {"summary": "This method failed its check, against internal photoemission from one group on 12 channels and photoemission from seven groups on silicon. Between channels, a change in the insulator's conduction edge over the channel's valence edge was 0.68 eV off (root mean square), where 0.5 was allowed and predicting no change gives 0.70. A change of insulator was 0.69 eV off for electrons, against 0.64, and 0.87 for holes, against 0.92. Without silica, both were about twice as far off as predicting no change. Against internal photoemission, the conduction edges of insulators other than silica lay 0.5 eV too low on silicon, on average, and 0.5 eV too high on germanium. Barriers for holes were 0.7 eV too high on average, and Al₂O₃'s and HfO₂'s on silicon 0.9 to 2.3 eV too high. Nine of the alloy channels weren't compared, SiGe among them. The channel's gap, which the barrier for electrons subtracts, is unchecked, as are the density, the permittivity and the bonds.", "properties": {}}, "caveats": ["The potential feels no long-range field, and it sets where the ions near the interface end up, and so the interface's dipole. Melting eight pairs again in r²SCAN moved their mean barriers by up to 0.7 eV, and the standard errors leave that out.", "A stack has a gap if r²SCAN gives it over 0.3 eV at its one k-point. The others are averaged in, and the mean is unsound if they are the majority.", "By our own rule, a cell is partly crystallised if its cations' strongest Bragg peak is over half a perfect crystal's. Glassy ones have 0.15 to 0.4 of it, and some lie between.", "The hybrid's gaps of these glasses can miss those of real films by about 2 eV either way. Silica's is 9.9 eV against a measured 8.9 (Afanas'ev and Stesmans, 2000)."], "this_stack": {"electron_barrier_ev": 2.403, "hole_barrier_ev": 1.168, "r2scan_gap_at_one_k_point_ev": 1.594}, "mean_of_all_stacks": {"electron_barrier_ev": 2.353, "hole_barrier_ev": 1.218, "percent_with_a_gap": 90.0}, "partly_crystallised": false, "strongest_bragg_peak_of_the_cations": 0.367, "mean_atom_of_the_channel_faces": {"bonds_to_insulator_anions": 1.938, "bonds_to_insulator_cations": 0.312, "bonds_along_the_face": 0.125, "share_with_under_four_bonds": 0.125}, "largest_force_left_ev_angstrom": 0.033, "quench_ps": 13.8, "structure_from_learned_potential": {"lattice_angstrom": [[11.81, 0.0, 0.0], [0.0, 11.81, 0.0], [0.0, 0.0, 31.653]], "sites_fractional": [["In", 0.0062, 0.0112, 0.4619], ["In", 0.2243, 0.2163, 0.4681], ["In", 0.019, 0.4989, 0.4663], ["In", 0.2461, 0.7575, 0.4488], ["In", 0.4571, 0.9634, 0.4689], ["In", 0.8014, 0.311, 0.4675], ["In", 0.5184, 0.5012, 0.4614], ["In", 0.7938, 0.777, 0.4766], ["P", 0.134, 0.368, 0.4203], ["P", 0.3731, 0.1194, 0.4212], ["P", 0.1157, 0.8868, 0.4119], ["P", 0.3854, 0.622, 0.4167], ["P", 0.6402, 0.3752, 0.4179], ["P", 0.8682, 0.1391, 0.4227], ["P", 0.6272, 0.8696, 0.4295], ["P", 0.8831, 0.6336, 0.4228], ["In", 0.0005, 0.251, 0.373], ["In", 0.2536, 0.0058, 0.3703], ["In", 0.9962, 0.7482, 0.3711], ["In", 0.2513, 0.4985, 0.3727], ["In", 0.5011, 0.2484, 0.3741], ["In", 0.7442, 0.0016, 0.3767], ["In", 0.51, 0.7547, 0.3735], ["In", 0.7583, 0.5109, 0.373], ["P", 0.125, 0.125, 0.3265], ["P", 0.375, 0.375, 0.3265], ["P", 0.125, 0.625, 0.3265], ["P", 0.375, 0.875, 0.3265], ["P", 0.625, 0.125, 0.3265], ["P", 0.875, 0.375, 0.3265], ["P", 0.625, 0.625, 0.3265], ["P", 0.875, 0.875, 0.3265], ["In", 0.0, 0.0, 0.2798], ["In", 0.25, 0.25, 0.2798], ["In", 0.0, 0.5, 0.2798], ["In", 0.25, 0.75, 0.2798], ["In", 0.5, 0.0, 0.2798], ["In", 0.75, 0.25, 0.2798], ["In", 0.5, 0.5, 0.2798], ["In", 0.75, 0.75, 0.2798], ["P", 0.125, 0.375, 0.2332], ["P", 0.375, 0.125, 0.2332], ["P", 0.125, 0.875, 0.2332], ["P", 0.375, 0.625, 0.2332], ["P", 0.625, 0.375, 0.2332], ["P", 0.875, 0.125, 0.2332], ["P", 0.625, 0.875, 0.2332], ["P", 0.875, 0.625, 0.2332], ["In", 0.0, 0.25, 0.1865], ["In", 0.25, 0.0, 0.1865], ["In", 0.0, 0.75, 0.1865], ["In", 0.25, 0.5, 0.1865], ["In", 0.5, 0.25, 0.1865], ["In", 0.75, 0.0, 0.1865], ["In", 0.5, 0.75, 0.1865], ["In", 0.75, 0.5, 0.1865], ["P", 0.125, 0.125, 0.1399], ["P", 0.375, 0.375, 0.1399], ["P", 0.125, 0.625, 0.1399], ["P", 0.375, 0.875, 0.1399], ["P", 0.625, 0.125, 0.1399], ["P", 0.875, 0.375, 0.1399], ["P", 0.625, 0.625, 0.1399], ["P", 0.875, 0.875, 0.1399], ["In", 0.0051, 0.9949, 0.0925], ["In", 0.254, 0.2467, 0.0923], ["In", 0.9985, 0.5035, 0.0927], ["In", 0.2528, 0.7453, 0.0933], ["In", 0.5089, 0.9948, 0.0939], ["In", 0.7549, 0.2433, 0.0937], ["In", 0.5056, 0.498, 0.0938], ["In", 0.7546, 0.7428, 0.0913], ["P", 0.1321, 0.3808, 0.0467], ["P", 0.3884, 0.1202, 0.0482], ["P", 0.1338, 0.8705, 0.0455], ["P", 0.3822, 0.6206, 0.0451], ["P", 0.6356, 0.3758, 0.0485], ["P", 0.8767, 0.1135, 0.0446], ["P", 0.6364, 0.8761, 0.0426], ["P", 0.8851, 0.6308, 0.0423], ["In", 0.9879, 0.2656, 0.0076], ["In", 0.2728, 0.9867, 0.0019], ["In", 0.0239, 0.7597, 0.9887], ["In", 0.2639, 0.4969, 0.9946], ["In", 0.5048, 0.2572, 0.0023], ["In", 0.7741, 0.9797, 0.9904], ["In", 0.4729, 0.7829, 0.0055], ["In", 0.7938, 0.464, 0.0039], ["Hf", 0.9631, 0.0067, 0.8235], ["O", 0.2096, 0.1026, 0.9583], ["N", 0.1128, 0.7744, 0.7167], ["Al", 0.5537, 0.9486, 0.6739], ["Hf", 0.1417, 0.6604, 0.6204], ["Hf", 0.5595, 0.2484, 0.898], ["O", 0.058, 0.0614, 0.6038], ["Hf", 0.5559, 0.7569, 0.8459], ["O", 0.7084, 0.5134, 0.5732], ["O", 0.9668, 0.1303, 0.6713], ["O", 0.2042, 0.4875, 0.6116], ["Hf", 0.9478, 0.7809, 0.731], ["O", 0.3776, 0.4466, 0.663], ["Al", 0.7092, 0.396, 0.6087], ["O", 0.4887, 0.8721, 0.6305], ["O", 0.5062, 0.1458, 0.5999], ["O", 0.2967, 0.5725, 0.7242], ["O", 0.4166, 0.026, 0.6736], ["Hf", 0.1876, 0.9085, 0.7468], ["Hf", 0.6208, 0.0131, 0.82], ["O", 0.3162, 0.8602, 0.4972], ["N", 0.3106, 0.9548, 0.5825], ["O", 0.66, 0.2844, 0.5723], ["Al", 0.3004, 0.1161, 0.6869], ["Al", 0.256, 0.7075, 0.7062], ["O", 0.1959, 0.0013, 0.6834], ["O", 0.1531, 0.5887, 0.8], ["Al", 0.421, 0.5893, 0.6462], ["N", 0.1064, 0.8656, 0.931], ["N", 0.2967, 0.2242, 0.531], ["O", 0.5638, 0.3951, 0.8552], ["Hf", 0.2462, 0.1921, 0.7817], ["O", 0.4076, 0.2482, 0.8039], ["Al", 0.3054, 0.9263, 0.8288], ["O", 0.1669, 0.3204, 0.8173], ["O", 0.3587, 0.177, 0.7322], ["N", 0.7905, 0.0474, 0.8348], ["O", 0.3875, 0.3124, 0.8861], ["Hf", 0.6241, 0.6753, 0.5644], ["O", 0.2678, 0.0249, 0.7896], ["O", 0.5279, 0.3796, 0.7397], ["O", 0.2242, 0.8096, 0.806], ["Hf", 0.8691, 0.5273, 0.5559], ["Hf", 0.0088, 0.283, 0.7288], ["N", 0.8781, 0.4339, 0.5019], ["O", 0.0092, 0.4264, 0.7673], ["O", 0.1482, 0.2158, 0.9012], ["O", 0.7411, 0.2374, 0.8858], ["Hf", 0.0463, 0.7124, 0.8253], ["Al", 0.743, 0.8955, 0.623], ["Hf", 0.9391, 0.9814, 0.5587], ["O", 0.8933, 0.9017, 0.6117], ["O", 0.1222, 0.1605, 0.7416], ["O", 0.1284, 0.8337, 0.6303], ["Hf", 0.2872, 0.2652, 0.9343], ["Al", 0.6857, 0.4796, 0.8467], ["N", 0.7791, 0.4166, 0.8071], ["N", 0.4661, 0.6844, 0.786], ["Hf", 0.256, 0.7815, 0.9198], ["O", 0.2031, 0.4239, 0.9369], ["O", 0.5421, 0.814, 0.5451], ["O", 0.6646, 0.2181, 0.717], ["O", 0.2292, 0.6462, 0.9556], ["O", 0.2846, 0.2394, 0.6558], ["O", 0.5998, 0.8243, 0.7061], ["Hf", 0.4499, 0.5381, 0.7491], ["Hf", 0.4953, 0.955, 0.5727], ["O", 0.7787, 0.4976, 0.8943], ["Al", 0.8204, 0.6466, 0.88], ["O", 0.7172, 0.0515, 0.9365], ["O", 0.0008, 0.6091, 0.955], ["N", 0.3395, 0.8378, 0.7226], ["O", 0.004, 0.8652, 0.8543], ["O", 0.5992, 0.3544, 0.6484], ["O", 0.3159, 0.5121, 0.5289], ["O", 0.9667, 0.6177, 0.8677], ["Hf", 0.9587, 0.225, 0.6151], ["O", 0.5466, 0.0255, 0.7584], ["O", 0.6764, 0.9722, 0.5798], ["Hf", 0.4498, 0.9862, 0.9115], ["Al", 0.4197, 0.3723, 0.8356], ["O", 0.7836, 0.6834, 0.5336], ["Hf", 0.225, 0.3772, 0.563], ["O", 0.0417, 0.3508, 0.6679], ["Hf", 0.1795, 0.1025, 0.5563], ["O", 0.1005, 0.479, 0.5333], ["O", 0.0979, 0.1003, 0.8395], ["N", 0.406, 0.3634, 0.5824], ["O", 0.1976, 0.3675, 0.7363], ["Al", 0.4549, 0.4913, 0.5499], ["O", 0.3547, 0.3404, 0.9864], ["O", 0.6974, 0.749, 0.6243], ["O", 0.972, 0.601, 0.6042], ["N", 0.9206, 0.6798, 0.7836], ["O", 0.8555, 0.4045, 0.7107], ["O", 0.0196, 0.9206, 0.7729], ["O", 0.6332, 0.1901, 0.8035], ["O", 0.4903, 0.5859, 0.5959], ["Hf", 0.868, 0.3568, 0.9024], ["Hf", 0.7022, 0.1381, 0.6012], ["N", 0.8782, 0.1843, 0.7549], ["N", 0.2903, 0.9593, 0.8843], ["O", 0.736, 0.5079, 0.6541], ["O", 0.9028, 0.9302, 0.6979], ["Hf", 0.4711, 0.2353, 0.5415], ["O", 0.199, 0.7099, 0.5592], ["O", 0.5648, 0.873, 0.8904], ["O", 0.0956, 0.5641, 0.6745], ["Hf", 0.4928, 0.8418, 0.7566], ["O", 0.1392, 0.6392, 0.4764], ["Al", 0.942, 0.8718, 0.9126], ["O", 0.5975, 0.3114, 0.9513], ["Hf", 0.0984, 0.5496, 0.9122], ["O", 0.5416, 0.089, 0.8698], ["Hf", 0.8051, 0.1109, 0.6979], ["O", 0.4481, 0.9025, 0.8184], ["O", 0.8293, 0.7802, 0.8991], ["O", 0.8862, 0.917, 0.5014], ["N", 0.3809, 0.8755, 0.9613], ["O", 0.1091, 0.2588, 0.5816], ["O", 0.4967, 0.3754, 0.5078], ["N", 0.8617, 0.1326, 0.5727], ["O", 0.4994, 0.0655, 0.5208], ["O", 0.6893, 0.5479, 0.7367], ["N", 0.6921, 0.0114, 0.6601], ["O", 0.4374, 0.1481, 0.9379], ["Al", 0.1943, 0.5939, 0.5241], ["Hf", 0.7986, 0.2373, 0.8087], ["Hf", 0.6773, 0.3916, 0.7043], ["Hf", 0.2073, 0.4301, 0.6766], ["O", 0.6799, 0.6329, 0.8504], ["Hf", 0.3154, 0.8835, 0.6454], ["O", 0.5212, 0.6037, 0.6882], ["O", 0.1826, 0.6686, 0.8741], ["O", 0.6426, 0.8473, 0.8016], ["Hf", 0.8581, 0.524, 0.7638], ["Al", 0.1611, 0.4465, 0.7834], ["O", 0.9428, 0.0296, 0.9005], ["Hf", 0.5219, 0.2017, 0.7559], ["Hf", 0.6894, 0.6634, 0.6837], ["Hf", 0.3122, 0.6463, 0.8228], ["O", 0.9294, 0.242, 0.8523], ["O", 0.0263, 0.4046, 0.8852], ["Hf", 0.4405, 0.2972, 0.6364], ["O", 0.1023, 0.9292, 0.5423], ["O", 0.5431, 0.5875, 0.5178], ["N", 0.3562, 0.4842, 0.8047], ["Hf", 0.0299, 0.9597, 0.656], ["N", 0.8834, 0.3494, 0.9658], ["O", 0.7907, 0.2258, 0.6476], ["N", 0.8665, 0.6536, 0.6962], ["O", 0.3973, 0.7112, 0.8726], ["Al", 0.0757, 0.2709, 0.8577], ["Hf", 0.1361, 0.0344, 0.9051], ["N", 0.3024, 0.6982, 0.6486], ["Al", 0.7978, 0.0881, 0.8926], ["O", 0.874, 0.396, 0.6045], ["Hf", 0.9254, 0.5129, 0.6604], ["Al", 0.233, 0.8569, 0.5462], ["N", 0.1016, 0.1172, 0.4998], ["O", 0.9024, 0.8783, 0.9691]]}, "structure_after_r2scan": {"lattice_angstrom": [[11.81, 0.0, 0.0], [0.0, 11.81, 0.0], [0.0, 0.0, 31.653]], "sites_fractional": [["In", 0.0032, 0.0031, 0.4652], ["In", 0.2159, 0.2156, 0.4693], ["In", 0.0071, 0.497, 0.4679], ["In", 0.2407, 0.7548, 0.4485], ["In", 0.4476, 0.9584, 0.4712], ["In", 0.7939, 0.3027, 0.47], ["In", 0.5123, 0.5004, 0.4627], ["In", 0.7796, 0.7775, 0.4768], ["P", 0.1272, 0.369, 0.4214], ["P", 0.3684, 0.1183, 0.4227], ["P", 0.1117, 0.886, 0.4118], ["P", 0.3814, 0.621, 0.4167], ["P", 0.6356, 0.3736, 0.4194], ["P", 0.867, 0.1345, 0.4239], ["P", 0.6192, 0.8713, 0.4296], ["P", 0.8759, 0.6349, 0.4239], ["In", 0.9979, 0.2484, 0.374], ["In", 0.2522, 0.005, 0.3709], ["In", 0.9931, 0.7451, 0.3716], ["In", 0.2474, 0.4958, 0.3732], ["In", 0.4986, 0.2464, 0.3751], ["In", 0.743, 0.0013, 0.3773], ["In", 0.5075, 0.7528, 0.3737], ["In", 0.7554, 0.5082, 0.3741], ["P", 0.125, 0.125, 0.3265], ["P", 0.375, 0.375, 0.3265], ["P", 0.125, 0.625, 0.3265], ["P", 0.375, 0.875, 0.3265], ["P", 0.625, 0.125, 0.3265], ["P", 0.875, 0.375, 0.3265], ["P", 0.625, 0.625, 0.3265], ["P", 0.875, 0.875, 0.3265], ["In", 0.0, 0.0, 0.2798], ["In", 0.25, 0.25, 0.2798], ["In", 0.0, 0.5, 0.2798], ["In", 0.25, 0.75, 0.2798], ["In", 0.5, 0.0, 0.2798], ["In", 0.75, 0.25, 0.2798], ["In", 0.5, 0.5, 0.2798], ["In", 0.75, 0.75, 0.2798], ["P", 0.125, 0.375, 0.2332], ["P", 0.375, 0.125, 0.2332], ["P", 0.125, 0.875, 0.2332], ["P", 0.375, 0.625, 0.2332], ["P", 0.625, 0.375, 0.2332], ["P", 0.875, 0.125, 0.2332], ["P", 0.625, 0.875, 0.2332], ["P", 0.875, 0.625, 0.2332], ["In", 0.0, 0.25, 0.1865], ["In", 0.25, 0.0, 0.1865], ["In", 0.0, 0.75, 0.1865], ["In", 0.25, 0.5, 0.1865], ["In", 0.5, 0.25, 0.1865], ["In", 0.75, 0.0, 0.1865], ["In", 0.5, 0.75, 0.1865], ["In", 0.75, 0.5, 0.1865], ["P", 0.125, 0.125, 0.1399], ["P", 0.375, 0.375, 0.1399], ["P", 0.125, 0.625, 0.1399], ["P", 0.375, 0.875, 0.1399], ["P", 0.625, 0.125, 0.1399], ["P", 0.875, 0.375, 0.1399], ["P", 0.625, 0.625, 0.1399], ["P", 0.875, 0.875, 0.1399], ["In", 0.004, 0.995, 0.0919], ["In", 0.2516, 0.2482, 0.0919], ["In", 0.9974, 0.5025, 0.093], ["In", 0.2518, 0.7457, 0.0929], ["In", 0.5055, 0.9967, 0.0938], ["In", 0.7527, 0.2462, 0.0923], ["In", 0.5063, 0.4979, 0.0931], ["In", 0.7521, 0.7445, 0.0917], ["P", 0.1247, 0.378, 0.0462], ["P", 0.3851, 0.122, 0.0477], ["P", 0.1291, 0.8672, 0.0454], ["P", 0.3762, 0.6162, 0.0449], ["P", 0.6373, 0.3812, 0.0461], ["P", 0.8719, 0.1117, 0.0441], ["P", 0.6277, 0.8731, 0.0436], ["P", 0.8851, 0.6327, 0.0438], ["In", 0.9836, 0.2607, 0.0049], ["In", 0.2669, 0.9865, 0.0026], ["In", 0.0164, 0.7541, 0.9883], ["In", 0.2504, 0.4967, 0.9943], ["In", 0.4955, 0.2649, 0.0027], ["In", 0.7612, 0.9778, 0.9917], ["In", 0.4634, 0.7802, 0.0056], ["In", 0.8015, 0.4714, 0.0009], ["Hf", 0.9379, 0.9987, 0.8279], ["O", 0.1888, 0.0999, 0.9614], ["N", 0.082, 0.7845, 0.7145], ["Al", 0.5357, 0.9405, 0.6726], ["Hf", 0.1166, 0.6634, 0.6188], ["Hf", 0.5374, 0.249, 0.8963], ["O", 0.0379, 0.062, 0.6047], ["Hf", 0.5347, 0.75, 0.8435], ["O", 0.6845, 0.516, 0.5737], ["O", 0.951, 0.1358, 0.6729], ["O", 0.1818, 0.4884, 0.6136], ["Hf", 0.9198, 0.7829, 0.7316], ["O", 0.3529, 0.445, 0.6651], ["Al", 0.6868, 0.3979, 0.6089], ["O", 0.4679, 0.8664, 0.6288], ["O", 0.4903, 0.1425, 0.6005], ["O", 0.2615, 0.5706, 0.724], ["O", 0.3996, 0.0115, 0.6758], ["Hf", 0.16, 0.9146, 0.7477], ["Hf", 0.5967, 0.0045, 0.8217], ["O", 0.3005, 0.8618, 0.4974], ["N", 0.2915, 0.9557, 0.5828], ["O", 0.6397, 0.2852, 0.5725], ["Al", 0.2878, 0.108, 0.6846], ["Al", 0.2215, 0.708, 0.7064], ["O", 0.178, 0.9997, 0.683], ["O", 0.1284, 0.585, 0.8013], ["Al", 0.3975, 0.5892, 0.6467], ["N", 0.0871, 0.8581, 0.9313], ["N", 0.2814, 0.2271, 0.5333], ["O", 0.5414, 0.3951, 0.8539], ["Hf", 0.2308, 0.1961, 0.7777], ["O", 0.3887, 0.2472, 0.8028], ["Al", 0.2795, 0.9269, 0.8293], ["O", 0.1466, 0.3102, 0.8171], ["O", 0.3437, 0.1771, 0.7287], ["N", 0.7657, 0.0399, 0.8367], ["O", 0.3657, 0.3122, 0.8855], ["Hf", 0.6016, 0.6818, 0.5648], ["O", 0.245, 0.0277, 0.7901], ["O", 0.5082, 0.3805, 0.7408], ["O", 0.1954, 0.8096, 0.8082], ["Hf", 0.8443, 0.53, 0.5559], ["Hf", 0.9907, 0.2753, 0.728], ["N", 0.8618, 0.4361, 0.5026], ["O", 0.9926, 0.4208, 0.7668], ["O", 0.1297, 0.2129, 0.9032], ["O", 0.721, 0.2307, 0.8866], ["Hf", 0.0216, 0.7097, 0.8255], ["Al", 0.725, 0.8943, 0.6229], ["Hf", 0.9194, 0.9829, 0.56], ["O", 0.8751, 0.9018, 0.6129], ["O", 0.1001, 0.1495, 0.7421], ["O", 0.1087, 0.8349, 0.629], ["Hf", 0.2707, 0.2621, 0.9349], ["Al", 0.6659, 0.4766, 0.8476], ["N", 0.7628, 0.4106, 0.8097], ["N", 0.4402, 0.6779, 0.7856], ["Hf", 0.2392, 0.7769, 0.9199], ["O", 0.1854, 0.4224, 0.9372], ["O", 0.5246, 0.8213, 0.5427], ["O", 0.6448, 0.2173, 0.7175], ["O", 0.2103, 0.6482, 0.9588], ["O", 0.272, 0.219, 0.6491], ["O", 0.5741, 0.8205, 0.7061], ["Hf", 0.4202, 0.5334, 0.7478], ["Hf", 0.4759, 0.9598, 0.5734], ["O", 0.7571, 0.4919, 0.896], ["Al", 0.7987, 0.6404, 0.8826], ["O", 0.6906, 0.0428, 0.9384], ["O", 0.9827, 0.5974, 0.9566], ["N", 0.307, 0.8327, 0.7249], ["O", 0.969, 0.8544, 0.8576], ["O", 0.5804, 0.3527, 0.6489], ["O", 0.3002, 0.5138, 0.5304], ["O", 0.9434, 0.6137, 0.8684], ["Hf", 0.9405, 0.2276, 0.6155], ["O", 0.5228, 0.0221, 0.7601], ["O", 0.6608, 0.9722, 0.5798], ["Hf", 0.433, 0.9851, 0.9112], ["Al", 0.3962, 0.3709, 0.8347], ["O", 0.7626, 0.6852, 0.5337], ["Hf", 0.208, 0.3798, 0.5643], ["O", 0.0234, 0.357, 0.6689], ["Hf", 0.1631, 0.1057, 0.558], ["O", 0.0867, 0.4818, 0.5332], ["O", 0.0762, 0.0845, 0.8454], ["N", 0.3902, 0.3669, 0.5839], ["O", 0.1806, 0.3581, 0.7369], ["Al", 0.4388, 0.4933, 0.5507], ["O", 0.3417, 0.3406, 0.9859], ["O", 0.6752, 0.7497, 0.6242], ["O", 0.9494, 0.602, 0.6032], ["N", 0.8997, 0.6748, 0.7829], ["O", 0.8356, 0.4051, 0.7105], ["O", 0.994, 0.9133, 0.7768], ["O", 0.6137, 0.1847, 0.8044], ["O", 0.4691, 0.5905, 0.5968], ["Hf", 0.8493, 0.3504, 0.9008], ["Hf", 0.6833, 0.138, 0.6019], ["N", 0.8568, 0.1826, 0.7547], ["N", 0.2719, 0.956, 0.8861], ["O", 0.7133, 0.5094, 0.6545], ["O", 0.8822, 0.9391, 0.6993], ["Hf", 0.457, 0.2377, 0.5427], ["O", 0.1791, 0.7126, 0.5586], ["O", 0.5496, 0.8808, 0.8827], ["O", 0.0687, 0.5747, 0.6749], ["Hf", 0.463, 0.8405, 0.7561], ["O", 0.1304, 0.6392, 0.4752], ["Al", 0.9182, 0.8646, 0.9154], ["O", 0.5775, 0.3121, 0.9491], ["Hf", 0.077, 0.5418, 0.9119], ["O", 0.5166, 0.0907, 0.8691], ["Hf", 0.7869, 0.1075, 0.6979], ["O", 0.4194, 0.8952, 0.8169], ["O", 0.8051, 0.7681, 0.9066], ["O", 0.8727, 0.9154, 0.5024], ["N", 0.3704, 0.8726, 0.9614], ["O", 0.0896, 0.2616, 0.582], ["O", 0.4805, 0.3772, 0.5087], ["N", 0.844, 0.1348, 0.5732], ["O", 0.4826, 0.0686, 0.5211], ["O", 0.6735, 0.5462, 0.7372], ["N", 0.6721, 0.0084, 0.6602], ["O", 0.4157, 0.1464, 0.937], ["Al", 0.1807, 0.596, 0.5237], ["Hf", 0.7782, 0.2303, 0.8092], ["Hf", 0.6572, 0.3911, 0.705], ["Hf", 0.1803, 0.4445, 0.6793], ["O", 0.6613, 0.6295, 0.851], ["Hf", 0.2949, 0.8786, 0.6452], ["O", 0.4957, 0.6003, 0.6896], ["O", 0.1629, 0.6621, 0.8758], ["O", 0.6168, 0.8403, 0.7995], ["Hf", 0.8405, 0.5154, 0.7656], ["Al", 0.1458, 0.4417, 0.7848], ["O", 0.9157, 0.0224, 0.9034], ["Hf", 0.5057, 0.1974, 0.7562], ["Hf", 0.6667, 0.6623, 0.6846], ["Hf", 0.2869, 0.6457, 0.8231], ["O", 0.9116, 0.232, 0.8522], ["O", 0.008, 0.3986, 0.8837], ["Hf", 0.4189, 0.2992, 0.638], ["O", 0.0843, 0.9336, 0.5415], ["O", 0.5243, 0.5911, 0.5184], ["N", 0.3238, 0.4795, 0.8037], ["Hf", 0.0119, 0.9598, 0.6571], ["N", 0.8752, 0.3441, 0.9636], ["O", 0.7721, 0.2226, 0.6479], ["N", 0.8429, 0.6598, 0.6942], ["O", 0.3771, 0.708, 0.8728], ["Al", 0.0578, 0.2619, 0.8584], ["Hf", 0.1169, 0.0296, 0.9076], ["N", 0.2774, 0.6959, 0.6495], ["Al", 0.7716, 0.0807, 0.8945], ["O", 0.8501, 0.3972, 0.6051], ["Hf", 0.9006, 0.5157, 0.6605], ["Al", 0.2144, 0.8596, 0.5456], ["N", 0.089, 0.1221, 0.5005], ["O", 0.8899, 0.8747, 0.9726]]}, "definitions": "The barrier for holes is the channel's valence edge less the insulator's, and that for electrons is the insulator's conduction edge less the channel's. By our own rule, the glass's valence edge passes over one filled level for every 20 anions, which in oxides usually puts it 0.2 to 0.7 eV under the highest, and with nitrogen can put it further. Its conduction edge passes over up to as many empty levels that are spread over fewer than ten atoms.", "run_times": ["r²SCAN and HSE06 on the channel's crystal in our DFT code (8 atoms): 28 s on 16 vCPUs (AMD EPYC).", "melt, quench and vibrations of the glass with PET-MAD, 6 runs (107 atoms): 1,385 to 3,462 s each on 4 vCPUs (AMD EPYC, Intel Xeon).", "r²SCAN relaxation of the glass in our DFT code, 6 runs (107 atoms): 176 to 462 s each on 16 vCPUs (AMD EPYC, Intel Xeon).", "levels of the glass in our DFT code, once with HSE06 and twice with dielectric-dependent PBE0, 6 runs (107 atoms): 370 to 725 s each on 16 vCPUs (AMD EPYC, Intel Xeon).", "melt and quench of the insulator on the channel with PET-MAD, 10 runs (249 atoms): 1,075 to 2,695 s each on 16 vCPUs (AMD EPYC, Intel Xeon).", "r²SCAN relaxation of the stack in our DFT code, 10 runs (249 atoms): 349 to 928 s each on 16 vCPUs (AMD EPYC, Intel Xeon)."]}